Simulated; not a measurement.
{"reaction": "SiH3(NEtMe) → SiH3(NHMe) + C2H4", "what": "Loss of an alkene from NEtMe in (ethylmethylamino)silane, in the gas", "ligands": {"NEtMe": "ethylmethylamido", "NHMe": "methylamido"}, "about": "Each species is calculated as one uncharged molecule in vacuum, in its lowest form found, whatever its form in a real solid, liquid or vapour. Molecules are chosen to fill series, and some have never been made.", "series": ["Loss of an alkene from NEtMe in MH3(NEtMe), in the gas", "Loss of an alkene from X in SiH3X, in the gas", "Loss of an alkene from NEtMe in Si(NEtMe)Z3, in the gas"], "method": {"program": "The DFT code, in Gaussian basis sets, with all electrons and scalar relativity (X2C).", "structures": "Shapes, conformers and spins were searched with the learned potential OrbMol-v2. The lowest few of each spin were then relaxed in PBE0-D3(BJ), which also gave the harmonic vibrations. That used x2c-TZVPPall on C and H, and the energies' basis on other atoms.", "energies": "Single points on those structures, each with a search for lower electronic states, in x2c-TZVPPall (quadruple zeta from K on) with added diffuse functions, and with no counterpoise correction. Open shells are unrestricted, and so is a singlet where that lowers it. Each species has the spin that is lowest in ωB97M-V, which is the main method. ωB97M(2) is a double hybrid.", "CCSD(T)": "On restricted Hartree–Fock orbitals, in x2c-TZVPPall, plus MP2's change on going to x2c-QZVPPall with added diffuse functions. Hf to Hg instead have cc-pwCVTZ-PP and cc-pwCVQZ-PP, with core potentials. The valence is correlated, with any shells just under it, and the rest is frozen. It isn't extrapolated to a complete basis.", "thermal_terms": "An ideal gas at 1 bar, of rigid rotors with PBE0-D3(BJ)'s unscaled harmonic vibrations. The entropy of modes under about 100 cm⁻¹ is damped by Grimme's formula. Only one conformer counts, so entropies and free energies of floppy molecules are rough. All the methods share these terms, and the spin–orbit shift.", "charges_and_bond_orders": "Intrinsic charges and spin populations come from the DFT code's own form of intrinsic atomic orbitals, and bond orders are Wiberg–Mayer indices in similar orbitals.", "spin_orbit_coupling": "Only degenerate radicals' first-order lowering is counted, from their PBE0 orbitals, or for a free atom from the DFT code's built-in PBE atom."}, "check_against_measurements": "This kind of step is unchecked, as the check had no such case. On 16 measured enthalpies of reductive elimination (of H2, CH4, SiH4 or a halogen, mostly from groups 13 and 14), ωB97M-V is off by a mean of 11 kJ/mol (3.7%), and passes the marks that were set beforehand.", "check_of_the_search": "Of 139 random reactions that were searched again, with 2.5 times the effort and other random starts, 0 of 263 species and 2 of 32 saddles came out over 4 kJ/mol lower. The largest fall in a barrier was 41 kJ/mol (13%). The reaction enthalpies moved by a mean of 0.1 kJ/mol (0.04%). That leaves out 1 whose repeat hadn't ended.", "products_less_reactants": {"enthalpy_at_298_K_kJ_per_mol": {"ωB97M-V": 76.8, "PBE0-D3(BJ)": 90.7, "r²SCAN-D4": 81.5, "ωB97M(2)": 79.0, "CCSD(T)": 73.7}, "agreement": "The 5 values agree on its sign. They span 17 kJ/mol, or 22% of ωB97M-V's.", "its_parts_kJ_per_mol": {"ωB97M-V electronic energy": 87.4, "spin–orbit shift": 0.0, "PBE0-D3(BJ) zero-point energy": -14.7, "heating to 298 K": 4.1}, "PBE0-D3(BJ)_entropy_at_298_K_J_per_mol_K": 164, "ωB97M-V_Gibbs_energy_at_1_bar_kJ_per_mol": {"298 K": 28, "500 K": -6, "700 K": -40}, "D3(BJ)_dispersion's_part_of_PBE0's_value_kJ_per_mol": 11.1}, "barrier": {"path": "One step, in the reactant's spin, in which a hydrogen moves from the alkyl group's second carbon to the ligand's donor atom, whose bond to that group breaks. No other mechanism was searched, and one may be faster.", "search": "It's the lowest found in 16 tries with the learned potential OrbMol-v2, refined in PBE0-D3(BJ). Only the potential's own saddle, which lies close by, was followed downhill to both sides.", "check_against_measurements": "This kind of step is unchecked, as the check had no such case. A check on 9 measured activation energies (of β-hydride elimination from alkyls of B, Al and Ga, and of the decay of SiH4, Si2H6 and GeH4) missed its marks, as only 5 gave a saddle in PBE0. With ωB97M-V added for such saddles, 9 of the same cases give one, and ωB97M-V is off by a mean of 10 kJ/mol (6.3%), and most on Si2H6, whose saddle lies under its products. Its changes between like molecules are 83% off, and too few are clear for a verdict.", "from_the_separate_reactants_to_the_saddle_without_tunnelling": {"enthalpy_at_298_K_kJ_per_mol": {"ωB97M-V": 286.8, "PBE0-D3(BJ)": 281.5, "r²SCAN-D4": 274.4, "ωB97M(2)": 287.6, "CCSD(T)": 286.5}, "agreement": "The 5 values agree on its sign. They span 13 kJ/mol, or 5% of ωB97M-V's.", "its_parts_kJ_per_mol": {"ωB97M-V electronic energy": 303.8, "spin–orbit shift": 0.0, "PBE0-D3(BJ) zero-point energy": -16.5, "heating to 298 K": -0.5}, "PBE0-D3(BJ)_entropy_at_298_K_J_per_mol_K": -5, "ωB97M-V_Gibbs_energy_at_1_bar_kJ_per_mol": {"298 K": 288, "500 K": 289, "700 K": 289}, "D3(BJ)_dispersion's_part_of_PBE0's_value_kJ_per_mol": -1.3}, "saddle_in_PBE0-D3(BJ)": {"imaginary_wavenumber_cm⁻¹": 951, "breaking": [{"bond": "C–H", "length_Å": 1.756, "order": 0.26}, {"bond": "N–C", "length_Å": 1.598, "order": 0.8}], "forming": [{"bond": "N–H", "length_Å": 1.128, "order": 0.58}], "moving_hydrogen's_intrinsic_charge_e": 0.3, "centre's_intrinsic_charge_e": 0.73, "atoms_Å": "Si 0.000 0.000 0.000; H -1.392 -0.505 -0.052; H 0.543 -0.035 1.374; H 0.069 1.369 -0.563; C 3.081 -2.156 -0.406; C 2.600 -0.838 -0.853; N 1.028 -1.098 -0.966; C 0.610 -1.371 -2.346; H 1.328 -2.077 -0.491; H 3.682 -2.705 -1.126; H 3.517 -2.174 0.589; H 2.712 -0.018 -0.137; H 2.900 -0.487 -1.842; H 1.262 -2.156 -2.739; H 0.704 -0.478 -2.963; H -0.422 -1.719 -2.374"}}, "rates": {"method": "Transition-state theory for this one path, with no tunnelling or recrossing. It's capped where the step or its reverse would outrun the collisions of hard spheres 5 Å across. It's the forward rate alone, in the high-pressure limit, so a small molecule at a reactor's pressure can be far slower, and a surface far faster. The rates aren't checked against measurements, and an error of 10 kJ/mol changes one 8-fold at 300 °C. The methods share their entropies, whose error can be tenfold too, and isn't in the spread.", "200 °C": {"log10_of_the_rate_per_s": {"ωB97M-V": -18.9, "PBE0-D3(BJ)": -18.3, "r²SCAN-D4": -17.5, "ωB97M(2)": -19.0, "CCSD(T)": -18.9}, "spread_across_methods_in_powers_of_ten": 1.5, "in_ωB97M-V": {"set_by": "the saddle", "ΔH_kJ_per_mol": 287, "log10_of_the_prefactor_of_exp(−ΔH/RT)_per_s": 12.8}}, "300 °C": {"log10_of_the_rate_per_s": {"ωB97M-V": -13.3, "PBE0-D3(BJ)": -12.8, "r²SCAN-D4": -12.1, "ωB97M(2)": -13.3, "CCSD(T)": -13.2}, "spread_across_methods_in_powers_of_ten": 1.2, "in_ωB97M-V": {"set_by": "the saddle", "ΔH_kJ_per_mol": 288, "log10_of_the_prefactor_of_exp(−ΔH/RT)_per_s": 12.9}}, "400 °C": {"log10_of_the_rate_per_s": {"ωB97M-V": -9.3, "PBE0-D3(BJ)": -8.9, "r²SCAN-D4": -8.3, "ωB97M(2)": -9.4, "CCSD(T)": -9.3}, "spread_across_methods_in_powers_of_ten": 1.0, "in_ωB97M-V": {"set_by": "the saddle", "ΔH_kJ_per_mol": 288, "log10_of_the_prefactor_of_exp(−ΔH/RT)_per_s": 13.0}}}, "species": [{"species": "SiH3(NEtMe)", "name": "(ethylmethylamino)silane", "formula": "C3H11NSi", "spin": "singlet", "starts_relaxed": {"by the learned potential": 24, "by DFT, until clearly higher": 3}, "in_PBE0-D3(BJ)": {"bonds_to_the_centre": [{"ligand": "H", "count": 1, "distances_Å": {"Si–H": 1.496}, "bond_order": 0.89, "relaxed_force_constant_N_per_m": 265, "ligand's_intrinsic_charge_e": -0.17}, {"ligand": "H", "count": 2, "distances_Å": {"Si–H": 1.486}, "bond_order": 0.94, "relaxed_force_constant_N_per_m": 279, "ligand's_intrinsic_charge_e": -0.14}, {"ligand": "NEtMe", "count": 1, "distances_Å": {"Si–N": 1.716}, "bond_order": 0.89, "relaxed_force_constant_N_per_m": 422, "ligand's_intrinsic_charge_e": -0.33}], "angles_degrees": {"H–Si–H": [107, 111], "H–Si–N": [108, 116]}, "centre's_charge_e": {"intrinsic": 0.78, "Bader": 2.82}, "dipole_moment_D": 1.12, "highest_filled_level_eV": -6.36, "orbital_gap_eV": 6.15, "zero_point_energy_kJ_per_mol": 356.1, "entropy_at_298_K_J_per_mol_K": 361, "strongest_harmonic_infrared_bands_[cm⁻¹,km/mol]": [[971, 323], [1238, 87], [2152, 170], [2215, 217], [2993, 72]], "atoms_Å": "Si 0.000 0.000 0.000; H 0.725 -1.274 -0.298; H -0.505 0.523 -1.296; H 0.982 0.931 0.613; C -0.967 -1.571 3.093; C -1.137 -0.176 2.508; N -1.332 -0.135 1.073; C -2.602 -0.643 0.613; H -1.845 -2.192 2.906; H -0.100 -2.073 2.658; H -0.823 -1.519 4.174; H -0.257 0.428 2.749; H -1.992 0.319 2.987; H -2.718 -1.727 0.747; H -3.422 -0.153 1.150; H -2.729 -0.429 -0.450"}}, {"species": "SiH3(NHMe)", "name": "(methylamino)silane", "formula": "CH7NSi", "spin": "singlet", "starts_relaxed": {"by the learned potential": 16, "by DFT, until clearly higher": 1}, "in_PBE0-D3(BJ)": {"bonds_to_the_centre": [{"ligand": "H", "count": 3, "distances_Å": {"Si–H": 1.487}, "bond_order": 0.93, "relaxed_force_constant_N_per_m": 278, "ligand's_intrinsic_charge_e": -0.14}, {"ligand": "NHMe", "count": 1, "distances_Å": {"Si–N": 1.716}, "bond_order": 0.91, "relaxed_force_constant_N_per_m": 408, "ligand's_intrinsic_charge_e": -0.35}], "angles_degrees": {"H–Si–H": [107, 108, 111], "H–Si–N": [107, 109, 115]}, "centre's_charge_e": {"intrinsic": 0.8, "Bader": 2.83}, "dipole_moment_D": 1.23, "highest_filled_level_eV": -6.81, "orbital_gap_eV": 6.56, "zero_point_energy_kJ_per_mol": 207.2, "entropy_at_298_K_J_per_mol_K": 306, "strongest_harmonic_infrared_bands_[cm⁻¹,km/mol]": [[960, 159], [984, 117], [2160, 174], [2209, 93], [2226, 119]], "atoms_Å": "Si 0.000 0.000 0.000; H 0.038 -0.127 -1.481; H -0.777 1.241 0.304; H 1.368 0.164 0.554; C -1.936 -1.980 0.255; N -0.651 -1.446 0.654; H -2.786 -1.525 0.780; H -2.084 -1.811 -0.814; H -1.977 -3.060 0.417; H -0.378 -1.703 1.588"}}, {"species": "C2H4", "name": "ethylene", "formula": "C2H4", "smiles": "C=C", "spin": "singlet"}], "run_times": ["search over shapes, conformers and spins, with the learned potential OrbMol-v2, 3 runs (6 to 16 atoms): 14 to 33 s each on 4 vCPUs (AMD EPYC).", "PBE0-D3(BJ) relaxations and vibrations, in the DFT code, 3 runs (6 to 16 atoms): 10 to 67 s each on 4 vCPUs (AMD EPYC).", "single points in four functionals, with PBE0's charges and bond orders, in the DFT code, 4 runs (6 to 16 atoms): 17 to 106 s each on 4 vCPUs (AMD EPYC).", "CCSD(T) in a triple-zeta basis, and MP2 in a quadruple-zeta one, in the DFT code, 2 runs (16 atoms): 63 to 80 s each on 16 vCPUs (AMD EPYC).", "CCSD(T) in a triple-zeta basis, and MP2 in a quadruple-zeta one, in the DFT code (10 atoms): 21 s on 8 vCPUs (AMD EPYC).", "CCSD(T) in a triple-zeta basis, and MP2 in a quadruple-zeta one, in the DFT code (6 atoms): 5 s on 4 vCPUs (AMD EPYC).", "search for the saddle point, with the learned potential OrbMol-v2 (16 atoms): 175 s on 4 vCPUs (AMD EPYC).", "PBE0-D3(BJ) saddle search and vibrations, in the DFT code (16 atoms): 90 s on 4 vCPUs (AMD EPYC)."]}